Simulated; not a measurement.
{"formula": "Ba2La2Se5", "space_group": "Cmce", "property": "lattice thermal conductivity", "of": {"temperature_K": 600}, "method": {"name": "the phonons' Boltzmann equation with three-phonon, four-phonon and isotope scattering, and wave-like tunnelling between branches, on forces from r²SCAN+rVV10", "program": "The DFT code, phono3py 4.13 and FourPhonon 1.3, with our own scripts for the force constants", "known_error": "In our test of r²SCAN near 300 K on 7 crystals with such strongly damped phonons, it was typically a factor of 1.4 from the measured value, and mostly too low."}, "notes": ["The crystal is taken as perfectly ordered, and any mixing of its elements on one kind of site, as in a solid solution, would usually lower the conductivity, and greatly if their masses differ widely.", "The conductivity is a mean over directions, for the perfect lattice as it is at 0 K, whether or not that survives to this temperature.", "The force constants were fitted to the forces in 78 randomly displaced supercells, with Born charges found by perturbation theory with r²SCAN.", "The strongest bonds set the cubic forces' share, which says little of a loosely held atom.", "The carriers' medians are weighted by the heat that each mode carries, and that of the free path needn't be the product of the other two. These medians follow whichever modes still carry the heat, so more scattering can raise them.", "Branches are counted from the lowest at each wavevector.", "The phonons' mesh has 490 wavevectors, and a listed mode's share of the heat is that of all its equivalent wavevectors together. The modes nearest Γ also stand for the longer waves that the mesh misses, so their shares, and those of the lowest frequencies, depend on the mesh.", "Tunnelling between branches is in the conductivity, and is left out of the shares of the heat and of the medians.", "An element's sites are numbered in the order in which the structure lists them.", "Wavevectors q are in the reciprocal axes of the conventional cell.", "The remaining notes are on the crystal's structure and ground state.", "The gap in r²SCAN+rVV10 is typically 20 to 30% too narrow, by our tests."], "caution": "Some of these results are doubtful; see the notes after them.", "values": {"conductivity_W_per_m_K": 0.75, "conductivity_by_axis_W_per_m_K": {"a": 0.76, "b": 0.69, "c": 0.8}, "isotopically_pure_conductivity_W_per_m_K": 0.75, "conductivity_in_100_nm_grains_W_per_m_K": 0.67, "conductivity_by_axis_within_one_100_nm_grain_W_per_m_K": {"a": 0.67, "b": 0.63, "c": 0.72}, "frequency_below_which_heat_is_carried_in_100_nm_grains_cm-1": {"50%": 40, "90%": 114}, "percent_of_heat_by_the_lowest_three_branches_in_100_nm_grains": 62, "lattice_thermal_diffusivity_mm2_per_s": 0.55, "isochoric_heat_capacity_MJ_per_m3_K": 1.36, "heat_carriers": {"median_free_path_nm": 8.4, "median_speed_km_per_s": 2.0, "median_lifetime_ps": 3.5, "percent_of_heat_capacity_that_carries_half_the_heat": 0.97}, "frequency_below_which_heat_is_carried_cm-1": {"50%": 36, "90%": 108}, "percent_of_heat_by_frequency_cm-1": {"0 to 20": 21, "20 to 40": 35, "40 to 60": 17, "60 to 80": 8, "80 to 100": 8, "100 to 120": 5, "120 to 140": 3, "over 140": 5}, "percent_of_heat_by_branch": {"1": 18, "2": 26, "3": 23, "4": 3, "5": 3, "6": 1, "7 to 54": 26}, "modes_that_carry_the_most_heat": [{"branch": 3, "at": "q = (1/5, 0, 0)", "equivalent_wavevectors": 2, "frequency_cm-1": 18, "speed_km_per_s": 4.3, "lifetime_ps": 26, "percent_of_heat": 3.8}, {"branch": 2, "at": "q = (1/5, 0, 1/7)", "equivalent_wavevectors": 4, "frequency_cm-1": 17, "speed_km_per_s": 2.3, "lifetime_ps": 22, "percent_of_heat": 2.3}, {"branch": 3, "at": "q = (0, 1/7, 1/7)", "equivalent_wavevectors": 4, "frequency_cm-1": 32, "speed_km_per_s": 3.8, "lifetime_ps": 7.9, "percent_of_heat": 2.2}, {"branch": 3, "at": "q = (0, 0, 1/7)", "equivalent_wavevectors": 2, "frequency_cm-1": 22, "speed_km_per_s": 3.7, "lifetime_ps": 12, "percent_of_heat": 2.1}, {"branch": 2, "at": "q = (1/5, 1/7, 0)", "equivalent_wavevectors": 4, "frequency_cm-1": 17, "speed_km_per_s": 2.5, "lifetime_ps": 17, "percent_of_heat": 2.1}, {"branch": 3, "at": "q = (1/5, 1/7, 1/7)", "equivalent_wavevectors": 8, "frequency_cm-1": 35, "speed_km_per_s": 3.5, "lifetime_ps": 4.8, "percent_of_heat": 2.1}, {"branch": 3, "at": "q = (1/5, 0, 1/7)", "equivalent_wavevectors": 4, "frequency_cm-1": 27, "speed_km_per_s": 3.7, "lifetime_ps": 7.5, "percent_of_heat": 2.0}, {"branch": 2, "at": "q = (1/5, 1/7, 1/7)", "equivalent_wavevectors": 8, "frequency_cm-1": 21, "speed_km_per_s": 2.5, "lifetime_ps": 9.5, "percent_of_heat": 2.0}], "heat_capacity_weighted_anharmonic_linewidth_percent_of_frequency": 4.4, "cubic_forces_at_classical_thermal_displacements_percent_of_harmonic": 24, "four_phonon_percent_of_heat_carrying_phonons_scattering": 12, "tunnelling_percent_of_conductivity": 30}, "structure": {"cell": {"a": 15.768, "b": 8.296, "c": 8.306}, "sites": [["Ba", "8d", 0.2, 0, 0], ["La", "8f", 0, 0.1594, 0.3401], ["Se", "4a", 0, 0, 0], ["Se", "16g", 0.1266, 0.1526, 0.6508]], "relaxed_in": "r²SCAN+rVV10", "starting_structure": "a calculated one from the Alexandria database"}, "ground_state": {"method": "r²SCAN+rVV10", "program": "dft", "energy_above_hull_meV_per_atom": 6, "magnetic_order": "none"}, "notes_on_the_results": {"notes": ["The conductivity would be 11% higher without four-phonon scattering, and unchanged in the relaxation-time approximation.", "Our own correction for the longest sound waves, which phono3py's mesh samples poorly, gives 8% of the conductivity.", "The grains' walls are taken to scatter every phonon. The conductivity in grains includes 0.23 W/(m K) of tunnelling, which was calculated again with the walls' scattering added to the modes' widths. The values by axis within one grain include tunnelling.", "Tunnelling isn't calculated again for the mean values without four-phonon scattering and with one isotope of each element, but is held at 0.23 W/(m K).", "By the fitted force constants, the lowest optical mode at Γ is 46 cm⁻¹, with 52% of its kinetic energy on Se (52% on Se2) and 41% on Ba; and the lowest mode of the waves that double the cell, at the zone-boundary point q = (1, 0, 0), is 26 cm⁻¹, moving the atoms mostly along b, with 47% of its kinetic energy on Se (39% on Se2), 33% on La and 19% on Ba. Under 40 cm⁻¹ the fit can be off by tens of cm⁻¹, and can hide a weak instability. A mode can be low because its atoms are heavy, so these shares needn't show which atom is held most loosely.", "At 600 K its phonons are strongly damped. Heat then also shifts their frequencies, which is left out, and can change the value by a third or more.", "A separate calculation of its harmonic spectrum, by frozen waves, found no imaginary mode at its own wavevectors."]}, "run_times": {"this_property": ["Drawing of randomly displaced supercells: 1 s on 4 vCPUs (AMD EPYC).", "r²SCAN+rVV10 single point, 82 runs: from 14 s (54 atoms, 4 k-points) to 63 s (90 atoms, 2×2×2 k-mesh) on 16 vCPUs, summing to 38 min.", "r²SCAN DFPT permittivity and Born charges with their ground state (18 atoms, 36 k-points, further k-points of its own for the field's response): 3.3 min on 16 vCPUs (Intel Xeon).", "phono3py and FourPhonon, phonon Boltzmann transport with three-phonon scattering and randomly sampled four-phonon processes, after a fit of force constants to given forces (18 atoms, 490 three-phonon q-points): 7.5 min on 16 vCPUs (Intel Xeon).", "Together these used 13 vCPU-hours."]}}